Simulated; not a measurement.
{"formula": "La2Ni4PdP3", "space_group": "P-4m2", "property": "optical response and colour of a metal", "method": {"name": "r²SCAN", "program": "dft", "known_error": "In our tests on 21 metals, its reflectance near 633 nm missed the measured one by 4 percentage points in the median, but by 19 to 28 in copper, TiN and AuAl₂, and in an earlier test by 38 in VN."}, "notes": ["The spectrum is that of independent particles, without local fields or spin–orbit coupling. The free electrons' damping isn't calculated, but taken as 0.1 eV. The transitions between bands are smeared by 0.1 eV, and their lifetimes, which would smooth peaks and dips, are left out.", "A reflectance is a flat surface's at normal incidence, and the colour is that of its mirror reflection in daylight. They and ε are means over polarisations. The film is free-standing and has that mean ε, and the sunlight is AM1.5G. The sphere is far smaller than the wavelength, and a value for a range is a mean over photon energy.", "r²SCAN misplaces the f levels of La, so the transitions from or to them are unreliable.", "The lowest plasmon is taken as the first energy at which ε₁ rises through zero with an ε₂ under 2, or under 5 if that zero is sharp. The strongest peak of energy loss can lie far higher. Over 8 eV ε₁ often grazes zero, so the plasmon can be many eV wide, and another zero could have counted. Its energy hasn't been tested against measurement."], "values": {"unscreened_plasma_energy_of_free_electrons_eV": 3.16, "least_unscreened_plasma_energy_over_polarisations_eV": 1.85, "polarisation_of_plasmon_and_onset": "across c", "lowest_plasmon_eV": 15.09, "interband_onset_eV": null, "reflectance_percent": {"450 nm": 46, "550 nm": 46, "633 nm": 49, "650 nm": 50}, "permittivity_at_633_nm": {"ε1": 0.94, "ε2": 16}, "interband_ε2": {"0.5 eV": 45, "0.75 eV": 23, "1 eV": 19, "1.25 eV": 19, "1.5 eV": 24, "2 eV": 15, "3 eV": 11, "5 eV": 8.7}, "colour_CIELAB": {"L*": 73, "a*": 2, "b*": 1, "C*": 2}, "sunlight_absorbed_by_an_opaque_piece_percent": 49, "daylight_through_a_10_nm_film_percent": 30, "width_of_hyperbolic_range_eV": 0.0, "absorption_of_a_small_sphere_in_water_um2_per_um3": {"400 to 700 nm": 17, "700 to 1350 nm": 5.8}, "mean_interband_ε2_from_800_to_2500_nm": 23}, "structure": {"cell": {"a": 4.063, "c": 9.546}, "sites": [["La", "2g", 0, 0.5, 0.2479], ["Ni", "1a", 0, 0, 0], ["Ni", "1b", 0.5, 0.5, 0], ["Ni", "2g", 0, 0.5, 0.64], ["Pd", "1c", 0.5, 0.5, 0.5], ["P", "1d", 0, 0, 0.5], ["P", "2g", 0, 0.5, 0.877]], "relaxed_in": "r²SCAN", "starting_structure": "a calculated one from the Alexandria database"}, "ground_state": {"method": "r²SCAN", "program": "dft", "energy_above_hull_meV_per_atom": 101, "magnetic_order": "none"}, "notes_on_the_results": {"notes": ["The free electrons' plasma energy is 3.16 eV (3.6 across c and 1.9 along c). The plasmon is given for light polarised across c, where the crystal conducts best. That polarisation's ε₁ first rises through zero at 1.00 eV, but with an ε₂ of 18 that is too damped to count as a plasmon. The lowest zero that is sharp, or has little loss, is the plasmon at 15.09 eV.", "Up to 8 eV, the mean ε₂ of the transitions between bands has local peaks of 24 at 1.6 eV and 9.3 at 6.6 eV. For light polarised across c, the ε₂ of the transitions between bands is already over 1 at 0.3 eV, the lowest energy that is looked at, so no onset is given. A clear window, in which it stays under 1 just above the plasmon, is looked for only where the plasmon lies under 5 eV.", "At 633 nm, by axis, ε is 2.1 + 18i across c and −1.4 + 12i along c.", "The absorption of a small sphere of it in water has no strong, clear peak between 0.5 and 5 eV, but rises to 50 μm² per μm³ by 5 eV. The sphere's plasmon needs ε₁ near −3.5 and a small ε₂.", "From 1.53 eV to 2.04 eV, ε₁ is negative for one polarisation and positive for another, and that is the widest of several such stretches. But to count as hyperbolic it has to be larger in size than ε₂ in both, and no such range is 0.05 eV wide. Within that stretch it comes nearest at 1.68 eV, where ε is 5.6 + 23i across c and −5.2 + 22i along c."]}, "run_times": {"this_property": ["r²SCAN single point with independent-particle optics (10 atoms, 384 k-points, 192-point k-mesh for the optics, 163 bands, k·p interpolation between the k-points): 1.9 min on 4 vCPUs (AMD EPYC)."]}}